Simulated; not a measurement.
{"formula": "Ag2Au6Ga", "space_group": "Immm", "property": "electric field gradients and quadrupole couplings", "method": {"name": "r²SCAN", "program": "dft", "known_error": "These runs use's own PAW data, which differ from the ground state's."}, "notes": ["The gradients are for atoms at rest. Vzz is the tensor's principal value of largest size. A coupling is the size of eQVzz/h, for the isotope's tabulated quadrupole moment Q (Stone, IAEA, INDC(NDS)-0833, 2021). A site's number counts its element's sites in the structure's order.", "Spin–orbit coupling is left out, which can move the gradients at and beside Au. In our tests it moved some heavy elements' by next to nothing, and Bi's in Bi₂Se₃ by over half."], "caution": "Some of these results are doubtful; see the notes after them.", "structure": {"cell": {"a": 4.195, "b": 7.862, "c": 10.73}, "sites": [["Ag", "4i", 0, 0, 0.1372], ["Au", "4g", 0, 0.3052, 0], ["Au", "8l", 0, 0.2477, 0.3315], ["Ga", "2c", 0.5, 0.5, 0]], "relaxed_in": "r²SCAN", "starting_structure": "a calculated one from the Alexandria database"}, "values": {"sites": {"Ag": {"Vzz_1e21_V_per_m2": -7.01, "asymmetry": 0.44}, "Au1": {"Vzz_1e21_V_per_m2": 6.57, "asymmetry": 0.63, "Vzz_axis": "along b", "isotope": "197Au", "quadrupole_coupling_size_MHz": 86.9, "highest_NQR_line_MHz": 46.2}, "Au2": {"Vzz_1e21_V_per_m2": 21.1, "asymmetry": 0.41, "Vzz_axis": "along b", "isotope": "197Au", "quadrupole_coupling_size_MHz": 280, "highest_NQR_line_MHz": 144}, "Ga": {"Vzz_1e21_V_per_m2": 7.63, "asymmetry": 0.3, "isotope": "69Ga", "quadrupole_coupling_size_MHz": 31.5, "highest_NQR_line_MHz": 16.0}}}, "ground_state": {"method": "r²SCAN", "program": "dft", "energy_above_hull_meV_per_atom": 93, "magnetic_order": "none"}, "notes_on_the_results": {"notes": ["At Au1, a coarser mesh of k-points changes the gradient by 9%.", "By Löwdin's projections in the DFT code, Au1's d orbitals hold 9.69 electrons, and dxy + dx²−y² − (dxz + dyz)/2 − dz² is −0.01, with z along the axis of Vzz; Au2's d orbitals hold 9.74 electrons, and dxy + dx²−y² − (dxz + dyz)/2 − dz² is −0.03, with z along the axis of Vzz. These counts move charge from anions to cations, so they compare only between sites with like neighbours, and to about 0.03 electron. A positive imbalance makes Vzz more positive, but uneven p orbitals, which aren't counted, often outweigh it.", "The gradient at Au1 and Au2 is less sure than the known error says. Those of linear gold(I) were 11 to 38% too small, and those of square-planar gold(III) up to 1.9 mm/s off, most of all where the measured one is near zero.", "At Ag and Ga, a coarser mesh of k-points may change the gradient by up to a quarter, or by 0.04 × 10²¹ V/m² where it is small."]}, "run_times": {"this_property": ["r²SCAN single point with electric field gradients (9 atoms, 2,304 k-points): 33 s on 16 vCPUs (Intel Xeon).", "r²SCAN single point with electric field gradients on a coarser k-mesh as a check (9 atoms, 1,080 k-points): 93 s on 4 vCPUs (Intel Xeon).", "r²SCAN single point (9 atoms, 540 k-points): 73 s on 4 vCPUs (Intel Xeon).", "Together these used 20 vCPU-minutes."]}}